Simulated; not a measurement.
{"material": "amorphous SiO₂/largely crystalline HfO₂ with an oxide layer of Ba, at 10.9×10¹⁴ cations/cm²", "family": "thinner and thicker dipole layers between amorphous silica and largely crystalline hafnia", "design": {"dopant": "Ba", "codopant": null, "share": 50, "cations": 12}, "added_cations_1e14_per_cm2": {"Ba": 10.88}, "method": "Learned potentials made this structure. NEP89 quenched the two films, and PET-MAD relaxed them, and then, with every mass set to 25 u, melted the middle of the stack at 5000 K, held it at 3200 K for 4.5 ps, cooled it to 1400 K in 9 ps and then to 100 K, and relaxed it. r²SCAN at 500 eV (PAW, Γ point, dipole correction) then relaxed it for up to 12 steps, towards 0.12 eV/Å. Atoms tagged 0 stayed where the potentials put them, and those tagged 2 moved as one body. The undoped stacks' and crystalline oxides' values were calculated beforehand in the DFT code, with the same PAW files. A threshold shift is the vacuum step of a blank, which is the same stack with a layer of HfO₂, less this stack's. The blank's layer has as many cations as this one. What HSE06 adds to the blank is taken from a blank with eight. No cell was tested for whether bonds still join the silica to the hafnia.", "check_against_measurements": "At this dose the method failed its check. With La, Al and Y, mean shifts from the blank were 0.37 V off, where predicting no shift gives 0.29, though the three came out in the measured order. From the stack with no layer, which wasn't the check's zero, they were 0.20 V off. The measured values were interpolated or scaled from other doses, and the other elements and quantities are unchecked at this one. No measured shift was compared for Ba.", "limits": "There is no silicon channel, gate metal or fixed charge, and the layer was put at the interface by hand. The potentials have no explicit long-range electrostatics. PET-MAD's energies favour large dipoles more than r²SCAN's do, so it probably exaggerates differences between layers. The slab's free faces can set its gap. The melt's height is fixed by an assumed volume for each oxide, which the added thickness mostly repeats.", "note": "This is one small glass. Its step scatters from glass to glass by 0.6 to 1.2 V, depending on the layer, so only the mean of many is a prediction. A state's shares are as the DFT code divides it among the atoms, and another division would give other shares.", "zero_of_the_shifts": "The blank only adds HfO₂ to HfO₂, which should shift nothing, yet its vacuum step lies 0.41 ± 0.05 V from that of the stack with no layer, for an unknown cause. So the zero of these shifts is unsure by about that much, and those from the blank were mostly more negative than the measured ones.", "threshold_shift_of_all_cells_V": {"mean": -1.905, "standard_error": 0.092, "cells": 128, "mean_from_the_stack_with_no_layer": -1.495}, "r2SCAN": {"vacuum_step_hafnia_less_silica_eV": 0.004, "slab_gap_eV": 3.017, "highest_filled_state_shares": {"O": 0.86, "Si": 0.0, "Hf": 0.0, "Ba": 0.13}, "lowest_empty_state_shares": {"O": 0.68, "Si": 0.19, "Hf": 0.0, "Ba": 0.13}, "threshold_shift_V": -1.874, "largest_force_left_eV_per_angstrom": 0.328, "dopants": {"Ba": {"effective_coordination_number": 5.03, "oxygen_bond_angstrom": 2.68, "share_of_its_oxygens_on_Si": 0.46, "share_of_its_oxygens_on_Hf": 0.51}}, "Si_O_Si_bridges": 44, "oxygens_on_one_Si": 9, "O_O_bonds": 0}, "structure_from_the_learned_potentials": {"cell_angstrom": [10.5, 10.5, 31.0], "elements": "O Si Si O Si Si O O O O O O O O Si Si O Si O O Si O Si O O O O O O O O O Si Si Si Si O Si O O O O O O O O O Si Si Si O O Si O Si Si Si O O Si O Si O O O O O O O O Si O O O O Hf O Hf Hf O O Hf O O Hf O O O O O O O O O Hf O O O O Hf Hf O Hf Hf Hf O O Hf O Hf O O Hf Hf Hf O Hf O Hf Hf O Hf O O O O O O O O O O O O Hf O O Hf O O Hf Hf O O O O Ba O Ba Ba O O O Ba O Ba O Ba O O Ba Ba Ba O Ba Ba Ba O", "tags": "001111010100100111101010100001111000001110011111100001000101111000001001212112212111211222221112121212211222212222211212111111122121111222211212111111111111111111111111", "positions_angstrom": [[3.792, 8.636, 7.624], [7.759, 6.128, 5.892], [9.401, 0.747, 9.022], [4.364, 9.689, 12.004], [10.1, 8.971, 8.545], [2.781, 9.686, 11.44], [2.529, 9.743, 5.695], [4.373, 4.962, 9.84], [0.84, 8.974, 7.499], [9.716, 7.449, 8.913], [9.82, 1.981, 8.027], [0.315, 0.647, 6.007], [10.475, 10.109, 9.736], [5.934, 2.507, 5.601], [5.158, 8.145, 8.366], [9.269, 2.126, 11.673], [9.537, 6.144, 12.066], [3.181, 0.993, 9.033], [2.433, 3.207, 12.489], [5.305, 6.587, 7.984], [1.903, 2.042, 11.507], [7.894, 6.068, 7.502], [5.631, 4.219, 10.692], [7.062, 10.428, 5.555], [8.577, 3.547, 11.989], [6.581, 5.103, 5.443], [7.075, 1.338, 7.753], [5.059, 8.904, 5.318], [7.426, 7.683, 5.482], [5.196, 8.387, 9.938], [1.956, 8.394, 11.821], [6.195, 2.977, 9.804], [8.246, 5.162, 11.972], [0.003, 4.905, 6.03], [1.467, 10.311, 6.78], [2.9, 5.617, 5.824], [6.392, 8.9, 7.623], [5.436, 4.038, 5.909], [4.97, 3.657, 12.05], [6.859, 8.969, 11.883], [6.095, 0.393, 10.183], [0.161, 3.307, 5.877], [8.515, 2.015, 5.704], [6.786, 5.296, 11.097], [2.114, 0.558, 12.136], [8.667, 1.424, 10.286], [2.71, 2.169, 10.081], [8.046, 6.177, 14.926], [6.069, 1.551, 9.041], [7.073, 1.446, 6.135], [10.377, 5.223, 7.629], [4.625, 1.343, 8.333], [3.629, 8.592, 5.989], [9.084, 5.038, 9.804], [6.535, 8.962, 5.984], [9.963, 1.967, 6.407], [4.356, 5.309, 8.248], [3.456, 5.418, 13.458], [9.2, 5.596, 5.309], [3.802, 3.865, 13.201], [3.059, 10.118, 9.883], [5.701, 9.547, 10.995], [8.874, 9.977, 8.068], [1.372, 5.433, 5.356], [4.016, 4.548, 5.237], [2.956, 5.472, 7.45], [5.168, 4.098, 7.524], [2.117, 0.875, 7.854], [0.354, 2.446, 11.243], [3.246, 7.139, 5.417], [9.157, 5.873, 8.482], [9.09, 1.167, 12.916], [4.389, 7.348, 25.763], [2.47, 3.755, 19.916], [0.891, 10.162, 25.718], [6.112, 10.235, 21.453], [4.142, 7.354, 18.335], [0.891, 3.542, 24.228], [4.391, 8.794, 24.241], [6.395, 0.449, 19.457], [6.143, 4.957, 23.746], [2.809, 4.832, 21.511], [2.317, 6.688, 20.832], [7.972, 9.019, 22.078], [4.39, 3.541, 24.23], [7.72, 0.998, 21.633], [7.807, 2.396, 17.657], [6.143, 10.207, 23.756], [0.89, 4.908, 25.703], [7.888, 10.161, 25.717], [7.893, 4.909, 25.703], [2.641, 4.956, 23.747], [7.945, 3.706, 22.153], [6.295, 3.458, 19.896], [2.741, 10.446, 21.746], [7.888, 2.104, 25.759], [7.578, 5.921, 20.961], [7.888, 7.348, 25.761], [0.876, 9.142, 22.131], [6.14, 6.204, 25.333], [8.107, 7.764, 20.306], [4.389, 2.102, 25.761], [0.891, 8.796, 24.243], [0.742, 2.584, 20.036], [7.646, 1.961, 19.553], [2.641, 2.427, 23.946], [9.641, 7.681, 23.951], [7.89, 8.795, 24.242], [9.639, 10.208, 23.761], [6.127, 4.538, 21.559], [6.14, 7.681, 23.95], [2.64, 10.208, 23.758], [9.64, 6.202, 25.333], [9.639, 0.96, 25.342], [2.64, 6.203, 25.333], [1.096, 1.151, 21.467], [9.467, 4.927, 21.562], [0.89, 2.104, 25.757], [9.538, 0.06, 21.614], [6.14, 0.956, 25.34], [4.061, 7.973, 15.436], [0.942, 8.106, 20.35], [9.647, 9.233, 20.086], [4.361, 8.95, 22.132], [0.844, 4.036, 22.005], [1.966, 6.367, 16.39], [9.556, 1.317, 19.921], [9.64, 2.429, 23.947], [4.394, 10.16, 25.715], [1.062, 8.135, 18.373], [4.392, 4.907, 25.703], [4.362, 3.666, 22.161], [9.997, 6.706, 20.755], [1.364, 1.781, 18.403], [4.201, 7.698, 20.262], [9.641, 4.956, 23.745], [6.139, 2.428, 23.946], [7.889, 3.543, 24.228], [2.641, 7.682, 23.951], [4.398, 0.904, 21.283], [2.707, 8.353, 16.937], [2.64, 0.958, 25.34], [8.159, 7.392, 18.412], [0.89, 7.348, 25.762], [7.571, 5.377, 13.504], [6.584, 6.22, 15.706], [0.132, 5.749, 17.828], [9.706, 3.988, 19.808], [5.411, 7.291, 13.374], [4.105, 5.368, 16.13], [6.124, 8.471, 20.253], [4.702, 5.882, 20.979], [2.719, 9.264, 20.138], [0.973, 5.376, 10.688], [4.249, 3.083, 14.527], [1.041, 7.099, 14.227], [1.36, 9.183, 15.691], [3.708, 0.355, 14.79], [6.1, 0.286, 15.29], [9.072, 5.302, 15.827], [6.179, 8.978, 17.03], [7.31, 2.238, 14.838], [9.224, 9.106, 12.504], [8.59, 7.649, 14.537], [4.027, 1.604, 18.758], [10.418, 10.39, 17.582], [7.287, 5.048, 17.963], [3.638, 10.107, 17.294]]}, "structure_after_r2SCAN": {"cell_angstrom": [10.5, 10.5, 31.0], "elements": "O Si Si O Si Si O O O O O O O O Si Si O Si O O Si O Si O O O O O O O O O Si Si Si Si O Si O O O O O O O O O Si Si Si O O Si O Si Si Si O O Si O Si O O O O O O O O Si O O O O Hf O Hf Hf O O Hf O O Hf O O O O O O O O O Hf O O O O Hf Hf O Hf Hf Hf O O Hf O Hf O O Hf Hf Hf O Hf O Hf Hf O Hf O O O O O O O O O O O O Hf O O Hf O O Hf Hf O O O O Ba O Ba Ba O O O Ba O Ba O Ba O O Ba Ba Ba O Ba Ba Ba O", "tags": "001111010100100111101010100001111000001110011111100001000101111000001001212112212111211222221112121212211222212222211212111111122121111222211212111111111111111111111111", "positions_angstrom": [[3.792, 8.636, 7.624], [7.759, 6.128, 5.892], [9.442, 0.754, 9.056], [4.386, 9.696, 11.922], [10.108, 8.972, 8.559], [2.844, 9.538, 11.276], [2.529, 9.743, 5.695], [4.354, 4.934, 9.827], [0.84, 8.974, 7.499], [9.728, 7.44, 8.884], [9.82, 1.981, 8.027], [0.315, 0.647, 6.007], [10.528, 10.107, 9.726], [5.934, 2.507, 5.601], [5.158, 8.145, 8.366], [9.374, 2.21, 11.694], [9.767, 6.208, 11.87], [3.2, 0.96, 9.02], [2.698, 2.667, 12.711], [5.305, 6.587, 7.984], [1.953, 1.852, 11.547], [7.894, 6.068, 7.502], [5.674, 4.212, 10.639], [7.062, 10.428, 5.555], [8.672, 3.633, 11.916], [6.581, 5.103, 5.443], [7.075, 1.338, 7.753], [5.059, 8.904, 5.318], [7.426, 7.683, 5.482], [5.231, 8.344, 9.936], [2.198, 8.113, 11.491], [6.218, 2.953, 9.768], [8.425, 5.258, 11.639], [0.003, 4.905, 6.03], [1.467, 10.311, 6.78], [2.9, 5.617, 5.824], [6.392, 8.9, 7.623], [5.436, 4.038, 5.909], [5.051, 3.645, 12.008], [6.892, 8.911, 11.855], [6.155, 0.356, 10.149], [0.161, 3.307, 5.877], [8.515, 2.015, 5.704], [6.812, 5.309, 10.908], [1.983, 0.275, 11.974], [8.766, 1.451, 10.329], [2.76, 2.07, 10.132], [8.125, 6.172, 14.685], [6.072, 1.53, 9.033], [7.073, 1.446, 6.135], [10.377, 5.223, 7.629], [4.625, 1.343, 8.333], [3.629, 8.592, 5.989], [9.024, 5.073, 9.826], [6.535, 8.962, 5.984], [9.963, 1.967, 6.407], [4.356, 5.309, 8.248], [3.271, 5.229, 13.212], [9.2, 5.596, 5.309], [3.887, 3.74, 13.184], [3.13, 10.03, 9.754], [5.752, 9.519, 10.974], [8.878, 9.986, 8.11], [1.372, 5.433, 5.356], [4.016, 4.548, 5.237], [2.956, 5.472, 7.45], [5.168, 4.098, 7.524], [2.117, 0.875, 7.854], [0.477, 2.471, 11.313], [3.246, 7.139, 5.417], [9.157, 5.873, 8.482], [9.189, 1.282, 12.958], [4.488, 7.303, 25.351], [2.572, 3.749, 19.486], [0.99, 10.117, 25.306], [6.211, 10.18, 21.056], [4.229, 7.34, 17.95], [0.99, 3.497, 23.816], [4.49, 8.749, 23.829], [6.513, 0.417, 19.082], [6.242, 4.912, 23.334], [2.903, 4.804, 21.098], [2.411, 6.656, 20.417], [8.068, 8.96, 21.678], [4.489, 3.496, 23.818], [7.82, 0.935, 21.266], [7.889, 2.372, 17.356], [6.241, 10.162, 23.344], [0.989, 4.863, 25.291], [7.987, 10.116, 25.305], [7.992, 4.864, 25.291], [2.74, 4.911, 23.335], [8.046, 3.653, 21.719], [6.334, 3.422, 19.511], [2.839, 10.41, 21.336], [7.987, 2.059, 25.347], [7.673, 5.873, 20.551], [7.987, 7.304, 25.349], [0.971, 9.11, 21.72], [6.238, 6.159, 24.921], [8.21, 7.722, 19.927], [4.487, 2.057, 25.349], [0.99, 8.75, 23.831], [0.849, 2.554, 19.63], [7.73, 1.949, 19.248], [2.74, 2.382, 23.534], [9.74, 7.636, 23.539], [7.989, 8.75, 23.83], [9.738, 10.163, 23.349], [6.215, 4.513, 21.175], [6.238, 7.636, 23.538], [2.738, 10.163, 23.346], [9.738, 6.157, 24.921], [9.738, 0.915, 24.93], [2.739, 6.158, 24.921], [1.216, 1.122, 21.061], [9.569, 4.888, 21.147], [0.989, 2.059, 25.346], [9.649, 0.023, 21.22], [6.238, 0.911, 24.928], [4.008, 7.927, 15.042], [1.036, 8.082, 19.947], [9.731, 9.212, 19.687], [4.457, 8.894, 21.72], [0.944, 3.983, 21.587], [2.008, 6.38, 16.124], [9.656, 1.314, 19.564], [9.738, 2.384, 23.535], [4.493, 10.115, 25.303], [1.115, 8.185, 17.976], [4.49, 4.862, 25.291], [4.449, 3.636, 21.751], [10.093, 6.67, 20.34], [1.469, 1.691, 18.034], [4.291, 7.669, 19.884], [9.74, 4.911, 23.333], [6.237, 2.383, 23.535], [7.988, 3.498, 23.816], [2.74, 7.637, 23.539], [4.504, 0.852, 20.895], [2.766, 8.417, 16.607], [2.739, 0.914, 24.929], [8.276, 7.331, 18.032], [0.989, 7.303, 25.35], [7.688, 5.654, 13.148], [6.63, 6.37, 15.373], [0.069, 5.801, 17.436], [9.819, 3.973, 19.387], [5.337, 7.048, 13.082], [4.14, 5.409, 16.087], [6.224, 8.421, 19.844], [4.795, 5.834, 20.552], [2.817, 9.227, 19.727], [1.271, 5.666, 10.622], [4.528, 3.192, 14.55], [1.198, 7.086, 13.959], [1.453, 9.272, 15.356], [3.941, 0.359, 14.511], [6.37, 0.249, 14.963], [8.905, 5.019, 15.53], [6.304, 8.929, 16.715], [7.418, 2.406, 14.698], [9.145, 9.234, 12.736], [8.987, 7.555, 14.601], [4.147, 1.618, 18.392], [10.384, 10.402, 17.18], [7.291, 5.014, 17.648], [3.836, 10.081, 16.931]]}, "run_times": ["melt and quench of 2 cells with the learned potential PET-MAD, 64 runs (168 atoms): 2,013 to 5,289 s each on 4 vCPUs (AMD EPYC, Intel Xeon).", "r²SCAN relaxation, 127 runs (168 atoms): 137 to 1,746 s each on 16 vCPUs (AMD EPYC, Intel Xeon).", "HSE06 single point, 4 runs (168 atoms): 495 to 1,125 s each on 16 vCPUs (AMD EPYC, Intel Xeon).", "r²SCAN relaxation (168 atoms): 643 s on 16 vCPUs (AMD EPYC)."]}